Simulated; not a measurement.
{"formula": "Rb2VSe3", "space_group": "C2/m", "property": "magnetic ground state among collinear orders", "method": {"name": "r²SCAN+rVV10", "program": "dft", "known_error": "On insulators without a U in our tests, it told rightly whether a magnet has a net moment or is an antiferromagnet in 124 of 135, missed measured ordered moments by 0.4 μB on average, and gave an order to 9 of 22 that really have none. Its competing phases and elements may have used any of our builds. Put on one zero, their energies agreed within 0.13 meV per atom in nine of ten, but about one magnetic run in fifty ended in another state."}, "notes": ["The moments are spins alone, and a site's is that within a sphere whose radius is about 0.4 of its atom's shortest bond.", "Without a U, the gap in r²SCAN+rVV10 of a compound with moments on an open d shell can be several times too narrow."], "caution": "Some of these results are doubtful; see the notes after them.", "structure": {"cell": {"a": 13.583, "b": 7.178, "c": 9.855, "beta": 124.56}, "sites": [["Rb", "4i", 0.0867, 0, 0.362], ["Rb", "4i", 0.2961, 0, 0.1809], ["V", "4i", 0.392, 0, 0.8319], ["Se", "4g", 0, 0.2411, 0], ["Se", "4i", 0.204, 0, 0.774], ["Se", "4i", 0.3943, 0, 0.6031]], "relaxed_in": "r²SCAN+rVV10", "starting_structure": "a calculated one from the Open Quantum Materials Database"}, "values": {"magnetic_order": "antiferromagnetic", "kind_of_order_is_decided_in_this_method": true, "net_moment_μB_per_formula_unit": 0.0, "site_moments_μB": {"V": [0.49, -0.49]}, "list_of_orders": [{"order": "the ground state's order (spins opposed in all of the V–V pairs at 2.92 Å, half at 6.48 Å and half at 7.30 Å)", "energy_meV_per_magnetic_atom": -119}, {"order": "spins opposed in all of the V–V pairs at 2.92 Å, none at 6.48 Å and none at 7.30 Å", "energy_meV_per_magnetic_atom": -119}, {"order": "spins opposed in all of the V–V pairs at 2.92 Å, all at 6.48 Å and all at 7.30 Å", "energy_meV_per_magnetic_atom": -118}, {"order": "spins opposed in none of the V–V pairs at 2.92 Å, all at 6.48 Å and none at 7.30 Å (1.0 μB on V)", "energy_meV_per_magnetic_atom": 0.0}, {"order": "parallel spins (1.0 μB on V)", "energy_meV_per_magnetic_atom": 0}]}, "ground_state": {"method": "r²SCAN+rVV10", "program": "dft", "energy_above_hull_meV_per_atom": 12}, "notes_on_the_results": {"notes": ["By their coarse meshes of k-points, the list's energies can be several meV off.", "The crystal's relaxation began in space group P-1 with 12 atoms in the primitive cell, and ended within 0.03 Å of the higher symmetry of space group C2/m.", "Spins are opposed in all of the V–V pairs at 2.92 Å. The spins form (111) layers 1.9 to 2.4 Å apart, two up and two down.", "This is the lowest state found from 23 collinear starts. The list's distances and energies, per V, are from rougher runs with fewer k-points, on one structure close to the final one. With the two compared states relaxed and with the full k-points, this state lies 89 meV per V below parallel spins. The list leaves out further states, from +1.1 up. In the list, the state at 0 is a metal."]}}